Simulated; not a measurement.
{"formula": "Hf2NbAg", "space_group": "P4/mmm", "property": "electric field gradients and quadrupole couplings", "method": {"name": "r²SCAN", "program": "dft", "known_error": "In our tests on 74 crystals, 83 quadrupole couplings of various elements lay typically 10% from the measured ones, and within 25% four times in five, though small ones can be far off."}, "notes": ["The gradients are for atoms at rest. Vzz is the tensor's principal value of largest size. A coupling is the size of eQVzz/h, for the isotope's tabulated quadrupole moment Q (Stone, IAEA, INDC(NDS)-0833, 2021).", "Spin–orbit coupling is left out, which can move the gradients at and beside Hf. In our tests it moved some heavy elements' by next to nothing, and Bi's in Bi₂Se₃ by over half."], "caution": "Some of these results are doubtful; see the notes after them.", "structure": {"cell": {"a": 3.383, "c": 6.906}, "sites": [["Hf", "2g", 0, 0, 0.2392], ["Nb", "1c", 0.5, 0.5, 0], ["Ag", "1d", 0.5, 0.5, 0.5]], "relaxed_in": "r²SCAN", "starting_structure": "a calculated one from the Alexandria database"}, "values": {"sites": {"Hf": {"Vzz_1e21_V_per_m2": 8.57, "asymmetry": 0.0, "isotope": "177Hf", "quadrupole_coupling_size_MHz": 699, "highest_NQR_line_MHz": 150}, "Nb": {"Vzz_1e21_V_per_m2": 10.7, "asymmetry": 0.0, "Vzz_axis": "along c", "isotope": "93Nb", "quadrupole_coupling_size_MHz": 83.1, "highest_NQR_line_MHz": 13.8}, "Ag": {"Vzz_1e21_V_per_m2": -9.49, "asymmetry": 0.0}}}, "ground_state": {"method": "r²SCAN", "program": "dft", "energy_above_hull_meV_per_atom": 89, "magnetic_order": "none"}, "notes_on_the_results": {"notes": ["By Löwdin's projections, Nb's d orbitals hold 4.55 electrons, and dxy + dx²−y² − (dxz + dyz)/2 − dz² is −0.07, with z along the axis of Vzz. These counts move charge from anions to cations, so they compare only between sites with like neighbours, and to about 0.03 electron. A positive imbalance makes Vzz more positive, but uneven p orbitals, which aren't counted, often outweigh it.", "At Hf and Ag, a coarser mesh of k-points may change the gradient by up to a quarter, or by 0.04 × 10²¹ V/m² where it is small."]}, "run_times": {"this_property": ["r²SCAN single point with electric field gradients (4 atoms, 12,672 k-points): 17 s on 16 vCPUs (AMD EPYC).", "r²SCAN single point with electric field gradients (4 atoms, 5,054 k-points): 21 s on 4 vCPUs (AMD EPYC).", "r²SCAN single point (4 atoms, 2,700 k-points): 22 s on 4 vCPUs (AMD EPYC).", "Together these used 7.4 vCPU-minutes."]}}